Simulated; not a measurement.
{"formula": "Sc2FeSn2", "space_group": "C2/m", "property": "relaxed structure and formation energy", "method": {"name": "r²SCAN", "program": "dft", "known_error": "On magnetic metals in our tests, it missed measured formation enthalpies by 0.08 eV per atom and volumes by 2% on average. Its competing phases and elements may have used any of our builds. Put on one zero, their energies agreed within 0.13 meV per atom in nine of ten, but about one magnetic run in fifty ended in another state."}, "notes": ["DFT took every step of the relaxation. No distortion of lower symmetry was looked for, except any that an order of spins or orbitals brings, so the crystal may be unstable against one.", "The values with spin–orbit coupling rest on a further run, with no atom moved and the spins started along c. All the others leave it out.", "The hull is built from a list of measured and predicted phases of these elements, in the same method. Most of those were relaxed by a learned potential and then loosely by DFT, which in a few left the potential's cell as it was.", "In our tests the cohesive energies of 22 transition metals missed by 0.4 eV per atom on average, and a compound carries its elements' errors in proportion.", "The states at the Fermi level are averaged over about 0.1 eV.", "A label such as Sc1 counts that element's sites, in the structure's order.", "The formation energy is relative to hcp Sc (ferromagnetic in r²SCAN, unlike the real metal; the moments lower that metal by about 40 meV per Sc atom), ferromagnetic bcc Fe and grey Sn.", "Our list of phases has no other structure of this formula, so none was compared.", "r²SCAN puts the magnetic metals Cr, Fe and Co too low in energy beside many of their compounds, so one that has been made can seem unstable, most of all where that element is among its competing phases. In our tests, the formation energies of CoSb, Co₂P, Zr₂Co, HfCo₂, FeGe, FeSi and Cr₃Si lay about 0.1 to 0.2 eV per atom above measured ones, but those of Pt's alloys with Cr or Fe (CrPt₃, FePt, FePt₃ and Fe₃Pt) lay about as far below. r²SCAN puts grey tin, the reference for Sn, about 0.1 eV per atom too far below white tin, the metal (against the real difference in Mehl et al., arXiv:2010.07168). So a metal's formation energy can be about 0.1 eV too high for each Sn atom, as our fit to measured intermetallics also finds, with a wide scatter. That changes its energy above the hull only where elemental Sn is a competing phase.", "r²SCAN can give a metal moments that are too large, or that the real one lacks, and can choose the wrong order."], "caution": "Some of these results are doubtful; see the notes after them.", "structure": {"cell": {"a": 10.645, "b": 4.318, "c": 10.378, "beta": 116.73}, "sites": [["Sc", "4i", 0.0219, 0, 0.3414], ["Sc", "4i", 0.1759, 0, 0.1024], ["Fe", "4i", 0.2913, 0, 0.6426], ["Sn", "4i", 0.35, 0, 0.416], ["Sn", "4i", 0.4675, 0, 0.1225]], "relaxed_in": "r²SCAN", "before_relaxation": {"source": "a calculated one from the Open Quantum Materials Database", "space_group": "C2/m", "cell": {"a": 10.572, "b": 4.314, "c": 10.334, "beta": 116.26}, "sites": [["Sc", "4i", 0.0207, 0, 0.3427], ["Sc", "4i", 0.1743, 0, 0.1076], ["Fe", "4i", 0.2906, 0, 0.6458], ["Sn", "4i", 0.3473, 0, 0.4196], ["Sn", "4i", 0.4674, 0, 0.1246]]}}, "values": {"formation_energy_eV_per_atom": -0.419, "energy_above_hull_meV_per_atom": 137, "cohesive_energy_eV_per_atom": 4.27, "band_gap_eV": 0.0, "states_at_fermi_level_per_eV_per_atom": 0.49, "unenhanced_sommerfeld_coefficient_mJ_per_K2_per_mol_of_atoms": 1.16, "density_g_per_cm3": 5.97, "volume_Å3_per_atom": 21.3, "magnetic_order": "antiferromagnetic", "kind_of_order_is_decided_in_this_method": true, "net_moment_μB_per_formula_unit": 0.0, "formation_energy_with_spin_orbit_eV_per_atom": -0.42, "band_gap_with_spin_orbit_eV": 0.0, "states_at_fermi_level_with_spin_orbit_per_eV_per_atom": 0.49, "dimensions_of_bonding": 3, "is_polar": false, "nearest_neighbours_Å": {"Fe–Sn": 2.54, "Sc–Fe": 2.89, "Sc–Sn": 2.93}, "neighbours": {"Sc1": "4 Fe (2 at 2.89, 1 at 3.15 and 1 at 3.41 Å), 7 Sn at 3.00 to 3.22 Å and 2 Sc at 3.53 and 3.54 Å", "Sc2": "6 Sn at 2.93 to 3.17 Å, 2 Fe at 3.31 Å and 2 Sc at 3.37 and 3.54 Å", "Fe": "4 Sn (2 at 2.54, 1 at 2.63 and 1 at 2.69 Å) and 6 Sc at 2.89 to 3.41 Å", "Sn1": "3 Fe (2 at 2.54 and 1 at 2.69 Å), 1 Sn at 2.87 Å and 6 Sc at 2.93 to 3.22 Å", "Sn2": "1 Fe at 2.63 Å, 1 Sn at 2.92 Å and 7 Sc at 3.00 to 3.17 Å"}, "shortest_distances_of_other_pairs_Å": {"Fe–Fe": 3.44}, "lowest_mixture_of_other_formulas": [{"formula": "ScSn", "space_group": "I4_1/amd", "share_of_atoms": 0.8, "formation_energy_eV_per_atom": -0.695, "structure_is_by_analogy": true}, {"formula": "Fe", "share_of_atoms": 0.2}], "energy_above_that_mixture_meV_per_atom": 137}, "notes_on_the_results": {"notes": ["Started from a learned potential's guess instead, DFT relaxes the crystal into another form, which isn't clearly lower.", "The relaxed crystal is itself among the listed phases, one built by analogy with a form of Sc₂FeSi₂."]}, "run_times": {"relaxation_and_ground_state": ["The learned potential PET-OMat, first guess at the structure, which DFT may not use (10 atoms): 9 s on 4 vCPUs (AMD EPYC).", "r²SCAN single point, 4 runs (10 atoms): from 18 s (48 k-points, spin-polarised) to 28 s (192 k-points, light settings) on 4 vCPUs (Intel Xeon), summing to 92 s.", "r²SCAN single point, 38 runs (spin-polarised): from 7 s (10 atoms, 192 k-points, light settings) to 2.8 min (40 atoms, 64 k-points, light settings) on 16 vCPUs, summing to 20 min.", "r²SCAN relaxation, 7 runs (spin-polarised): from 19 s (10 atoms, 200 k-points, 7 steps) to 87 s (20 atoms, 96 k-points, 5 steps) on 16 vCPUs, summing to 5.0 min.", "r²SCAN single point with band energies (20 atoms, 256 k-points, bands at 173 k-points, spin-polarised): 3.6 min on 16 vCPUs (Intel Xeon).", "r²SCAN single point with density of states (20 atoms, 54 k-points, 432-point k-mesh for the density of states, spin-polarised): 52 s on 16 vCPUs (AMD EPYC).", "r²SCAN+SOC single point with density of states (20 atoms, 54 k-points, 432-point k-mesh for the density of states): 1.8 min on 16 vCPUs (AMD EPYC).", "Together these used 8.5 vCPU-hours."]}}